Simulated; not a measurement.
{"formula": "Co2Si3", "space_group": "P-4c2", "property": "vacancy", "of": {"defect": "Co vacancy", "charge": 0}, "method": {"name": "r²SCAN supercell, relaxed in a fixed cell", "program": "dft", "known_error": "In 25 pure metals the vacancy's energy was 0.3 eV from the measured one on average and up to 1.1 eV off; no alloy or metallic compound was checked, and of magnetic compounds only two oxides, whose O vacancies were 0.3 and 0.9 eV too high."}, "notes": ["Those differ slightly, which adds to the error of any difference between the runs, and can by itself fail a check.", "An element's sites are numbered in the order in which the structure lists them.", "The remaining notes are on the crystal's structure and ground state.", "A real form can lie above another if it is made at high pressure or temperature. DFT can also misrank two forms, as r²SCAN puts rutile above anatase, and hcp Co above bcc.", "r²SCAN puts the magnetic metals Cr, Fe and Co too low in energy beside many of their compounds, so one that has been made can seem unstable, most of all where that element is among its competing phases."], "caution": "The crystal's structure or ground state is in some doubt; see the notes after the results.", "values": {"formation_energy_with_its_atom_put_in_its_element_eV": null, "element_as": null, "change_of_net_moment_muB": null}, "structure": {"cell": {"a": 5.349, "c": 8.336}, "sites": [["Co", "2a", 0, 0, 0.25], ["Co", "2d", 0.5, 0.5, 0], ["Co", "4i", 0, 0.5, 0.1304], ["Si", "4e", 0.3276, 0.3276, 0.25], ["Si", "8j", 0.152, 0.3007, 0.9057]], "relaxed_in": "r²SCAN", "starting_structure": "a calculated one from the Materials Project"}, "ground_state": {"method": "r²SCAN", "program": "dft", "energy_above_hull_meV_per_atom": 264, "magnetic_order": "ferromagnetic"}, "notes_on_the_results": {"notes": ["Its energy isn't settled. Of the 29 atoms over 5.3 Å away, it moves 4 by more than the 0.5 Å that is allowed. The largest such move is Si's 0.61 Å, so the supercell may be too small for it, or the crystal unstable. The crystal itself has a lower form, into which the defect lets it relax. With the atom put back, the supercell of 80 atoms relaxes to 35 meV per atom under the crystal, or 2.82 eV in all. There Si has moved furthest, by 0.71 Å, and to within 0.1 Å the space group is P-42_1c. It changes the moments of atoms over 5.3 Å away by up to 0.5 μB, so the supercell has left the crystal's magnetic state. In a supercell of 80 atoms that repeats every 10.7 Å, the calculation gave 0.82 eV for the vacancy on Co2, against ferromagnetic fcc Co (space group Fm-3m, lower in r²SCAN than its usual form). The vacancy is set against the supercell relaxed without it, which lies 2.82 eV under the undistorted crystal. The cell's net moment changed by −11.52 μB. A lone vacancy's energy in this crystal may be very different, so nothing here counts as a value. A learned potential (PET-OMat) finds the crystal itself ready to distort, as DFT does, so DFT started from the undistorted crystal. Other minima weren't looked for, and one may be lower.", "The remaining notes are on the crystal's structure and ground state.", "Another structure of this formula, one from OQMD in space group P-3m1, lies 204 meV per atom below the crystal.", "DFT often gives a metal weak moments that the real one lacks, so this one's may not be real."]}, "run_times": {"this_property": ["The learned potential PET-OMat, relaxations of a supercell with a vacancy (79 atoms, 3 defect positions): 1.9 min on 16 vCPUs (Intel Xeon).", "r²SCAN relaxation in a fixed cell, 5 runs (16 k-points, spin-polarised): from 3.5 min (80 atoms, 12 steps) to 14 min (79 atoms, 17 steps) on 16 vCPUs (AMD EPYC), summing to 44 min.", "r²SCAN relaxation in a fixed cell (79 atoms, 16 k-points, spin-polarised, 18 steps): 45 min on 16 vCPUs (AMD EPYC).", "r²SCAN single point, 3 runs (spin-polarised): from 48 s (20 atoms, 576 k-points) to 7.1 min (79 atoms, 144 k-points) on 16 vCPUs (AMD EPYC), summing to 13 min.", "r²SCAN single point (20 atoms, 64 k-points, spin-polarised): 28 s on 4 vCPUs (AMD EPYC).", "Together these used 28 vCPU-hours.", "Its runs, timed or not, include those on the perfect crystal, but not any shared ones behind its element's energy."]}}